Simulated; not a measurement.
{"formula": "BaCo2Cl6", "space_group": "C2/c", "property": "Bader charges", "method": {"name": "r²SCAN+U+rVV10 (U = 2.3 eV on Co), with Bader's analysis of the density", "program": "our DFT code", "known_error": "In our tests on over 100 crystals, our DFT code's and VASP's mean charges of an element differed by 0.01 e in the median, and by about 0.3 e at most, in perchlorates, where our DFT code's match a calculation with all the electrons."}, "notes": ["A Bader charge is not an oxidation state: in a salt it's usually smaller, and in an alloy it also counts how the atoms share the space.", "Our own script averages the atoms' charges, and gives any maximum of the density on a bond between two like atoms of a non-metal or metalloid to those atoms.", "The remaining notes are on the crystal's structure and ground state.", "In our tests on five chlorides and bromides, the gap in r²SCAN with a U was up to 1.5 eV too narrow.", "r²SCAN+U+rVV10 can choose the wrong magnetic order, or give one to a crystal that really has none."], "caution": "The crystal's structure or ground state is in some doubt; see the notes after the results.", "values": {"mean_charges_e": {"Ba": 1.63, "Co": 1.23, "Cl": -0.68}, "mean_basin_volumes_Å3": {"Ba": 26.4, "Co": 13.2, "Cl": 32.2}}, "structure": {"cell": {"a": 13.507, "b": 11.293, "c": 6.893, "beta": 110.05}, "sites": [["Ba", "4e", 0, 0.17, 0.25], ["Co", "8f", 0.1963, 0.4349, 0.2025], ["Cl", "8f", 0.1261, 0.0502, 0.6654], ["Cl", "8f", 0.1212, 0.2838, -0.0017], ["Cl", "8f", 0.1426, 0.4009, 0.4865]], "relaxed_in": "r²SCAN+U+rVV10 (U = 2.3 eV on Co)", "starting_structure": "a calculated one from the Alexandria database"}, "ground_state": {"method": "r²SCAN+U+rVV10", "program": "our DFT code", "energy_above_hull_meV_per_atom": 94, "magnetic_order": "antiferromagnetic"}, "notes_on_the_results": {"notes": ["The remaining notes are on the crystal's structure and ground state.", "The crystal's relaxation moved far from the starting structure."]}, "run_times": {"this_property": ["Our DFT code, r²SCAN+U+rVV10 single point with Bader charges (18 atoms, 90 k-points, spin-polarised): 1.9 min on 16 vCPUs (Intel Xeon)."]}}